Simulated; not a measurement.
{"film": "amorphous In–Ga–Zn oxide (In:Ga:Zn = 1:1:2)", "defect": "one added F", "series": "Added F atoms in amorphous In–Ga–Zn oxide (In:Ga:Zn = 1:1:2), from site to site", "method": "Plane-wave PAW DFT in our DFT code, at the one k-point (¼, ¼, ¼) and at the film's own fixed lattice. r²SCAN found the structures, with the middle of a smooth cutoff at 330 eV in the searches and then at 540 eV. HSE06, DD-PBE0 and HISS are single points at those structures, at 510 eV. DD-PBE0 has 1/ε∞ = 0.28 of exact exchange, by the film's calculated ε∞, and HISS is a double range-separated hybrid. An even number of electrons was relaxed without spin, and then tested for a lower magnetic state in r²SCAN, but not in the hybrids. \"HSE06, relaxed\" is no single point, but has each structure converged again in HSE06. At each charge DFT relaxed starting structures about the site. Where a first round of those gave a form of the wanted sort, with an even number of electrons, a learned potential proposed more. The lowest form of that sort was taken, which needn't be the lowest in the cell. Where hops were searched, it then settled, step by step, into any lower minimum that it reaches with its charge kept, either over less than 0.2 eV or, if that minimum is no hop away, by a way no higher than its lowest hop. The film wasn't annealed about it. Only the ion F⁻ was searched, between the film's atoms or in the place of an O that it pushes out. The first starts lay within about 3.5 Å of the chosen O, and were followed wherever they relaxed to. A formation energy has the Fermi level at the same method's conduction edge, counts F from ½F₂ at rest, and has Kumagai and Oba's correction for a charge's images. The edges are from a 2×2×2 mesh through Γ. Electrons that spread over more than a quarter of the atoms are the band's, and give no value. Atoms' charges and spins, lengths and harmonic wavenumbers are r²SCAN's, the last with all but the defect's own atoms held. A free energy adds the ideal gases, those atoms' modes and an O₂'s spin states, less the chosen O's three modes for each O of the film that those atoms include or replace, and no other change in the film's vibrations or edges. To see whether the glass itself had relaxed, each of r²SCAN's forms was undone and relaxed, which can miss a gain. A form one hop away wasn't, and may include one. It's the end of a hop that was recorded, and others may end lower. In, Ga and Zn count as bonded to O, F or N within 2.65, 2.35 and 2.5 Å, and to Cl within 0.35 more. Two anions are bonded within 2.1 Å, or 2.3 with Cl. A metal's count of O leaves out an added O₂. Its bond to O is broken or made if it passes that length by 0.15 Å on both sides. Coordinates are in Å from the middle of the defect's anions, or from the O that has most of a lone hole, as are a form's distances to the chosen site and to other forms. The film's change leaves out any atom that is added or taken out, with its bonds.", "film's_making": "The film is modelled by 8 cubic, periodic and stoichiometric cells of 162 atoms, with no surface and no hydrogen of their own. A learned potential cooled each from a melt, at 30 K/ps from 1,900 to 700 K, at no pressure. Most compositions were cooled more slowly, but those like this one then tend to crystallise. r²SCAN relaxed the cells to zero pressure, though a cube keeps a shear stress of about 1 GPa, and aged them: it put a vacancy (neutral, and +2) or a proton at each O, or a hydride beside each metal atom, relaxed, undid that and relaxed again, and kept any form that was over 0.04 eV lower with no O–O or metal–metal bond. A wider search can still find lower ones. A sputtered or ALD film isn't made so, and its structure may differ.", "known_errors": "At 30 sites of ten such defects in three compositions, r²SCAN's search was repeated with up to twice the starts and other random shakes. Of their 55 forms, 51 kept their energy within 0.05 eV. The other four differed by 0.3 to 0.5 eV (20 to 35% of r²SCAN's mean gap), two each way, so a search can miss a lower form. In cells four times as large, relaxed again in r²SCAN at the lower cutoff and with no new search, 55 formation energies moved by 0.13 eV, and 39 levels by 0.12 (root mean squares; both about 9% of that gap). Those of charged added O, of two holes and of two trapped electrons moved by up to 0.5. At the same structures, 16 r²SCAN levels differed in VASP by 0.04 eV, and 47 formation energies by 0.08 (root mean squares; 3 and 6% of that gap).", "lab_check": "No energy or level of this defect in an amorphous film was compared with a measurement, so those and their trends with composition are unchecked. In crystals, the enthalpies of making ZnF₂ and GaF₃ from their metals' oxides and F₂, with O₂ given off, were compared with measured ones, at 298 K and with r²SCAN's harmonic modes. HSE06's were 2.5% off (0.05 eV for each F; a root mean square), within our bar of 0.2 eV, r²SCAN's and DD-PBE0's 3%, and HISS's 6%. HSE06's gap of amorphous InGaZnO₄ is 21% under measured ones, and DD-PBE0's and HISS's are 8 to 9% over.", "cell": {"atoms": "In18 Ga18 Zn36 O90", "side_Å": 12.73, "film's_density_g/cm³": 5.67}, "site": "cell 4, site 107, an O that was chosen at random, apart from its cell's others", "cell's_gap_eV": {"r²SCAN": 1.33, "HSE06": 2.48, "DD-PBE0": 3.46, "HISS": 3.37, "HSE06, relaxed": 2.56}, "calculated_static_permittivity_in_the_correction": 11.5, "charges": [{"charge": "−1", "starting_structures": "45", "it_is": "a fluoride ion", "its_anions": [{"atom": "F", "its_metals_(and_how_many_O_each_has)": "Zn at 2.27 Å (4 O), In at 2.29 Å (6 O), In at 2.31 Å (5 O)", "Bader_charge_e": -0.81}], "from_the_chosen_site_Å": 5.0, "film's_change": {"furthest_move": "O by 0.77 Å", "move_over_0.5_Å": "1 O", "bonds_made": "1 In–O and 1 Zn–O"}, "atoms_within_3.5_Å_xyz": "F 0.00 0.00 0.00; Zn 1.43 1.76 -0.14; In -0.35 0.06 -2.27; In 1.90 -1.26 0.39; O 1.22 -1.40 -1.70; O -0.46 0.35 2.67; O 0.55 1.98 -1.88; O 2.71 0.63 0.61; O -1.51 -1.75 -1.81; O 0.13 2.92 0.73; Ga -0.71 2.08 2.12; O -2.16 1.39 -1.82; Zn -0.17 -2.99 -1.12; Zn -1.01 2.87 -1.02; O 0.88 -3.12 0.50; Zn -1.80 -0.99 2.60; O -2.38 -2.13 1.23; Ga -2.85 -1.87 -0.52", "its_own_atoms'_wavenumbers_cm⁻¹": [316, 231, 218], "formation_energy_eV": {"r²SCAN": -3.26, "HSE06": -3.16, "DD-PBE0": -3.62, "HISS": -3.71, "HSE06, relaxed": -3.19}, "of_which_the_images'_correction_in_r²SCAN_eV": 0.11, "to_add_for_a_free_energy_eV": {"against": "1 bar of F₂", "100 °C": 0.32, "250 °C": 0.43}}], "note_on_the_runs": "A run of rough relaxations has up to four, with the time of all and the steps of the longest.", "run_times": ["rough r²SCAN relaxations of a search, in our DFT code, 13 runs (162 to 163 atoms): 61 to 1,359 s each on 4 vCPUs (AMD EPYC, Intel Xeon).", "relaxations with a learned potential, and not DFT (163 atoms): 7 s on one shared H100.", "r²SCAN relaxation and single point, in our DFT code (163 atoms): 372 s on 8 vCPUs (Intel Xeon).", "single points in HSE06, DD-PBE0, HISS, with the search for lower states, in our DFT code (163 atoms): 62 s on one H100.", "HSE06 relaxation and single point, in our DFT code (163 atoms): 26 s on one H100.", "r²SCAN force constants by finite differences, in our DFT code, 2 runs (162 to 163 atoms): 214 to 533 s each on 8 vCPUs (AMD EPYC, Intel Xeon).", "the molecule F₂ in each method, with its modes, in our DFT code (2 atoms): 385 s on 8 vCPUs (Intel Xeon).", "rough r²SCAN relaxations of a search, in our DFT code (162 atoms): 8 s on one H200.", "r²SCAN relaxation and single point, in our DFT code (162 atoms): 12 s on one H200.", "single points in HSE06, DD-PBE0, HISS, with the search for lower states, in our DFT code (162 atoms): 41 s on one H200.", "HSE06 relaxation and single point, in our DFT code (162 atoms): 25 s on one H200.", "single points in r²SCAN, HSE06, DD-PBE0, HISS, with the search for lower states, in our DFT code (162 atoms): 126 s on one H200.", "single points in HSE06, with the search for lower states, in our DFT code (162 atoms): 39 s on one H200."]}